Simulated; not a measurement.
{"formula": "AuP2O6", "space_group": "C2/c", "property": "electric field gradients and quadrupole couplings", "method": {"name": "r²SCAN", "program": "dft", "known_error": "These runs use the DFT code's usual PAW data, as the ground state did."}, "notes": ["The gradients are for atoms at rest. Vzz is the tensor's principal value of largest size. A coupling is the size of eQVzz/h, for the isotope's tabulated quadrupole moment Q (Stone, IAEA, INDC(NDS)-0833, 2021). A site's number counts its element's sites in the structure's order.", "Spin–orbit coupling is left out, which can move the gradients at and beside Au. In our tests it moved some heavy elements' by next to nothing, and Bi's in Bi₂Se₃ by over half.", "The gradients are those of the magnetic state, whose order, uneven filling of the orbitals or slight distortion can give a site a gradient or an asymmetry that the structure's symmetry forbids. Where it makes a site's atoms differ, the largest is given. An NQR line leaves out the hyperfine field of that order, which would split it.", "The remaining notes are on the crystal's structure and ground state.", "r²SCAN can choose the wrong magnetic order, or give one to a crystal that really has none."], "caution": "The crystal's structure or ground state is in some doubt; see the notes after the results.", "values": {"sites": {"Au": {"Vzz_1e21_V_per_m2": 14.7, "asymmetry": 0.1, "Vzz_axis": "at 87° to its shortest bond (to O)", "isotope": "197Au", "quadrupole_coupling_size_MHz": 195, "highest_NQR_line_MHz": 97.7}, "P": {"Vzz_1e21_V_per_m2": -6.95, "asymmetry": 0.67}, "O1": {"Vzz_1e21_V_per_m2": 9.98, "asymmetry": 0.49, "isotope": "17O", "quadrupole_coupling_size_MHz": 6.18, "highest_NQR_line_MHz": 1.78}, "O2": {"Vzz_1e21_V_per_m2": 10.5, "asymmetry": 0.6, "isotope": "17O", "quadrupole_coupling_size_MHz": 6.49, "highest_NQR_line_MHz": 1.84}, "O3": {"Vzz_1e21_V_per_m2": 13.4, "asymmetry": 0.45, "isotope": "17O", "quadrupole_coupling_size_MHz": 8.28, "highest_NQR_line_MHz": 2.4}}}, "structure": {"cell": {"a": 9.276, "b": 12.212, "c": 4.6, "beta": 96.28}, "sites": [["Au", "4e", 0, 0.2195, 0.25], ["P", "8f", 0.2243, 0.4258, 0.451], ["O", "8f", 0.1163, 0.0946, 0.4956], ["O", "8f", 0.1213, 0.3373, 0.515], ["O", "8f", 0.1838, 0.4658, 0.1233]], "relaxed_in": "r²SCAN", "starting_structure": "a calculated one from the Alexandria database"}, "ground_state": {"method": "r²SCAN", "program": "dft", "energy_above_hull_meV_per_atom": 40, "magnetic_order": "antiferromagnetic"}, "notes_on_the_results": {"notes": ["By Löwdin's projections in the DFT code, Au's d orbitals hold 9.25 electrons, and dxy + dx²−y² − (dxz + dyz)/2 − dz² is −0.50, with z along the axis of Vzz. These counts move charge from anions to cations, so they compare only between sites with like neighbours, and to about 0.03 electron. A positive imbalance makes Vzz more positive, but uneven p orbitals, which aren't counted, often outweigh it.", "The gradient at Au is less sure than the known error says. Those of linear gold(I) were 11 to 38% too small, and those of square-planar gold(III) up to 1.9 mm/s off, most of all where the measured one is near zero.", "The remaining notes are on the crystal's structure and ground state.", "Without a U, the gap in r²SCAN of a compound with moments on an open d shell can be several times too narrow."]}, "run_times": {"this_property": ["r²SCAN single point with electric field gradients (18 atoms, 144 k-points, spin-polarised): 3.8 min on 4 vCPUs (Intel Xeon).", "r²SCAN single point (18 atoms, 144 k-points, spin-polarised): 37 s on 16 vCPUs (AMD EPYC).", "Together these used 25 vCPU-minutes."]}}